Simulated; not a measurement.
{"formula": "C2H14F4N2O2V", "space_group": "P-1", "property": "orbital make-up of the electronic states", "method": {"name": "r²SCAN+U+rVV10 (U = 1 eV on V), with Löwdin's projections of the states", "program": "our DFT code", "known_error": "In our tests on eleven compounds of Cr to Ni, VASP's U, which acts on other orbitals than our DFT code's, gave the d states 1 to 9 points more of the valence edge, in one made the lowest empty state another band's, and moved the d states' centre up by up to 0.4 eV and the anion's p down by up to 0.6 in the five where those were compared, while another choice of orbitals often changes a share by 10 to 60% of itself."}, "notes": ["Our DFT code projects the states on free atoms' orbitals, made orthogonal by Löwdin's method, and our own script averages over energy, so counts and shares are approximate.", "A shell's centre is the mean energy of the middle 80% of its filled states, over all its element's atoms, and its marks are the means around their 10% and 90% points. Its count includes its share of the bonds, so a formally empty shell has one too.", "What a shell has below the lowest energy that is counted, as in the 2s bands of N, O and F, is left out, so its count can be short.", "Energies are from the valence-band top, and states are counted down to −12 eV. A shell may have gaps between its marks, so its centre is a mean and needn't be a level. Weight in a distant band can pull a mark far out, and the centre too.", "The U lowers the filled states of the shell that it acts on and raises the empty ones, so these figures depend on its size.", "The shares of the highest filled and the lowest empty state are means over any states that are degenerate with them. Those within 0.3 eV can differ, since a flatter band nearby can outweigh that state.", "The rest of the states lies in shells that aren't named, such as most elements' outer s, or in no orbital, as between the atoms. Most metals' empty p shells aren't projected on, so their neighbours' counts and shares take in part of that weight.", "The remaining notes are on the crystal's structure and ground state.", "r²SCAN+U+rVV10 can choose the wrong magnetic order, or give one to a crystal that really has none.", "A U can give moments to a compound with one d electron that really has none, as it does the metal SrVO₃, and VO₂, whose ions really pair."], "caution": "The crystal's structure or ground state is in some doubt; see the notes after the results.", "structure": {"cell": {"a": 6.875, "b": 7.689, "c": 7.846, "alpha": 111.1, "beta": 90.63, "gamma": 90.76}, "sites": [["N", "2i", 0.2217, 0.3167, 0.0391], ["N", "2i", 0.2575, 0.7928, 0.3989], ["H", "2i", 0.1274, 0.7196, 0.3586], ["H", "2i", 0.145, 0.3772, 0.4252], ["H", "2i", 0.1672, 0.0693, 0.537], ["H", "2i", 0.156, 0.0374, 0.8755], ["H", "2i", 0.1284, 0.3199, 0.1413], ["H", "2i", 0.1486, 0.3661, 0.9506], ["H", "2i", 0.1593, 0.9922, 0.2933], ["H", "2i", 0.3009, 0.7822, 0.5208], ["H", "2i", 0.3858, 0.1257, 0.8352], ["H", "2i", 0.3583, 0.7208, 0.3041], ["H", "2i", 0.3528, 0.0685, 0.0329], ["H", "2i", 0.3399, 0.4042, 0.0946], ["H", "2i", 0.3747, 0.3727, 0.4175], ["H", "2i", 0.3843, 0.0492, 0.412], ["V", "2i", 0.2555, 0.6072, 0.7828], ["C", "2i", 0.2404, 0.9888, 0.4117], ["C", "2i", 0.2831, 0.1232, 0.9385], ["O", "2i", 0.239, 0.7209, 0.9983], ["O", "2i", 0.2644, 0.4483, 0.4777], ["F", "2i", 0.0473, 0.7283, 0.6985], ["F", "2i", 0.0698, 0.4066, 0.7604], ["F", "2i", 0.4406, 0.7555, 0.7067], ["F", "2i", 0.4638, 0.4444, 0.7891]], "relaxed_in": "r²SCAN+U+rVV10 (U = 1 eV on V)", "starting_structure": "a measured one from the Crystallography Open Database"}, "values": {"filled_shells": {"N 2p": {"electrons_per_atom": 3.7, "centre_eV": -8.19, "lower_mark_eV": -9.3, "upper_mark_eV": -4.6}, "H 1s": {"electrons_per_atom": 0.5, "centre_eV": -6.92, "lower_mark_eV": -9.2, "upper_mark_eV": -4.5}, "V 3d": {"electrons_per_atom": 2.9, "centre_eV": -3.21, "lower_mark_eV": -5.6, "upper_mark_eV": 0.0}, "C 2p": {"electrons_per_atom": 3.1, "centre_eV": -6.0, "lower_mark_eV": -8.7, "upper_mark_eV": -4.3}, "O 2p": {"electrons_per_atom": 4.8, "centre_eV": -3.88, "lower_mark_eV": -8.1, "upper_mark_eV": -2.5}, "F 2p": {"electrons_per_atom": 5.6, "centre_eV": -4.37, "lower_mark_eV": -5.8, "upper_mark_eV": -3.2}}, "shares_within_0.3_eV_of_the_valence_band_top_percent": {"V 3d": 80, "F 2p": 18, "H 1s": 1, "the rest": 1}, "shares_within_0.3_eV_of_the_conduction_band_bottom_percent": {"V 3d": 69, "O 2p": 22, "F 2p": 4, "H 1s": 1, "the rest": 3}, "shares_of_the_highest_filled_state_percent": {"V 3d": 80, "F 2p": 18, "the rest": 1}, "shares_of_the_lowest_empty_state_percent": {"V 3d": 69, "O 2p": 21, "F 2p": 4, "H 1s": 2, "the rest": 4}, "other_spins_edge_below_the_valence_band_top_eV": 2.46, "other_spins_edge_above_the_conduction_band_bottom_eV": 0.76, "top_and_bottom_have_opposite_spins": false}, "ground_state": {"method": "r²SCAN+U+rVV10", "program": "our DFT code", "energy_above_hull_meV_per_atom": 61, "magnetic_order": "ferromagnetic", "kind_of_order_is_decided_in_this_method": false}, "notes_on_the_results": {"notes": ["The remaining notes are on the crystal's structure and ground state.", "Its volume ends 6% smaller than in the measured structure from which it began. The calculation leaves out thermal and zero-point expansion.", "The magnetic order is undecided, since the lowest states are too close to rank with confidence.", "The gap depends on the order: in r²SCAN+U+rVV10 and on the same k-points, another state, with opposed spins and no net moment, has a gap that is 0.07 eV wider.", "The electrons with a U may settle in several states, and this is the lowest that a search found in this cell."]}, "run_times": {"this_property": ["Our DFT code, r²SCAN+U+rVV10 single point with density of states (50 atoms, 4×4×4 k-mesh, 8×8×8 k-mesh for the density of states, spin-polarised): 3.5 min on 16 vCPUs (AMD EPYC)."]}}